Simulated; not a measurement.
{"formula": "In2Sn5Bi2", "space_group": "C2/m", "property": "orbital make-up of the electronic states", "method": {"name": "r²SCAN+rVV10, with Löwdin's projections of the states", "program": "our DFT code", "known_error": "In our tests on 61 crystals, our DFT code and VASP agreed within 0.05 eV on a centre and 1 point on a share nine times in ten, but another choice of orbitals often changes a share by 10 to 60% of itself, and typically moves a centre by 0.1 eV, or by 0.3 for an early metal's d and 0.7 for a metal's p."}, "notes": ["Our DFT code projects the states on free atoms' orbitals, made orthogonal by Löwdin's method, and our own script averages over energy, so counts and shares are approximate.", "A shell's centre is the mean energy of the middle 80% of its filled states, over all its element's atoms, and its marks are the means around their 10% and 90% points. Its count includes its share of the bonds, so a formally empty shell has one too.", "Energies are from the Fermi level, and states are counted down to −17 eV. A shell may have gaps between its marks, so its centre is a mean and needn't be a level. Weight in a distant band can pull a mark far out, and the centre too.", "Densities of states are of both spins, and are converged to about 5%, except beside narrow peaks and in dips. Those at the Fermi level are averaged over about 0.1 eV, so beside a steep edge they take in its tail.", "The rest of the states lies in shells that aren't named, such as most elements' outer s, or in no orbital, as between the atoms.", "These states are calculated without spin–orbit coupling, which would split Bi 6p, In 5p and Sn 5p."], "caution": "The crystal's structure or ground state is in some doubt; see the notes after the results.", "values": {"filled_shells": {"In 5s": {"electrons_per_atom": 1.4, "centre_eV": -4.64, "lower_mark_eV": -8.7, "upper_mark_eV": -1.0}, "In 5p": {"electrons_per_atom": 1.7, "centre_eV": -4.19, "lower_mark_eV": null, "upper_mark_eV": -0.7}, "Sn 5s": {"electrons_per_atom": 1.7, "centre_eV": -6.54, "lower_mark_eV": -9.7, "upper_mark_eV": -1.9}, "Sn 5p": {"electrons_per_atom": 2.3, "centre_eV": -3.22, "lower_mark_eV": null, "upper_mark_eV": -0.6}, "Bi 6s": {"electrons_per_atom": 1.9, "centre_eV": -10.82, "lower_mark_eV": -12.3, "upper_mark_eV": -5.0}, "Bi 6p": {"electrons_per_atom": 3.0, "centre_eV": -2.87, "lower_mark_eV": -7.2, "upper_mark_eV": -0.6}}, "states_at_the_fermi_level_per_eV_per_atom": 0.46, "mean_states_per_eV_per_atom_in_ranges_from_the_fermi_level": {"−1.5 to 0 eV": 0.5, "−0.3 to 0 eV": 0.48, "0 to 0.3 eV": 0.46, "0 to 1.5 eV": 0.55}, "shares_at_the_fermi_level_percent": {"Sn 5p": 46, "Bi 6p": 22, "In 5p": 11, "Sn 5s": 10, "In 5s": 6, "Bi 6s": 2, "the rest": 3}, "states_at_the_fermi_level_per_eV_per_atom_of_its_element": {"In 5s": 0.12, "In 5p": 0.23, "Sn 5s": 0.079, "Sn 5p": 0.37, "Bi 6s": 0.033, "Bi 6p": 0.46}}, "structure": {"cell": {"a": 13.225, "b": 5.28, "c": 7.495, "beta": 105.62}, "sites": [["In", "4i", 0.2083, 0, 0.3261], ["Sn", "2a", 0, 0, 0], ["Sn", "4i", 0.1062, 0, 0.6535], ["Sn", "4i", 0.4296, 0, 0.6477], ["Bi", "4i", 0.3526, 0, 0.0512]], "relaxed_in": "r²SCAN+rVV10", "starting_structure": "a calculated one from the Alexandria database"}, "ground_state": {"method": "r²SCAN+rVV10", "program": "our DFT code", "energy_above_hull_meV_per_atom": 162, "magnetic_order": "none"}, "notes_on_the_results": {"notes": ["Part of In 5p lies far down, among the s bands, which pull its lower mark down to −9.9 eV, so that isn't given as a value.", "Part of Sn 5p lies far down, among the s bands, which pull its lower mark down to −8.7 eV, so that isn't given as a value.", "Within 1.5 eV of the Fermi level the density of states, per eV and atom and averaged over about 0.1 eV, is highest (0.63) at +1.35 eV. Within 1.5 eV of the Fermi level it is lowest (0.45) at +0.05 eV.", "The remaining notes are on the crystal's structure and ground state.", "Started from a learned potential's guess instead, DFT relaxes the crystal into another form, with space group C2/m and 28.87 Å³ per atom, which is 31 meV per atom lower, and which the energy above the hull doesn't count."]}, "run_times": {"this_property": ["Our DFT code, r²SCAN+rVV10 single point with density of states (9 atoms, 245 k-points, 1,764-point k-mesh for the density of states): 52 s on 16 vCPUs (AMD EPYC)."]}}